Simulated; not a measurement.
{"formula": "Ca2InSn3", "space_group": "Cmmm", "property": "relaxed structure and formation energy", "method": {"name": "r²SCAN", "program": "dft", "known_error": "On alloys and other crystals with few anions or none in our tests, it missed measured formation enthalpies by 0.05 eV per atom and volumes by 1.5% on average. Its competing phases and elements may have used any of our builds. Put on one zero, their energies agreed within 0.13 meV per atom in nine of ten, but about one magnetic run in fifty ended in another state."}, "notes": ["A learned potential took the relaxation's first steps, and DFT finished it. No distortion of lower symmetry was looked for, except any that an order of spins or orbitals brings, so the crystal may be unstable against one.", "The values with spin–orbit coupling rest on a further run, with no atom moved. All the others leave it out.", "The hull is built from a list of measured and predicted phases of these elements, in the same method. Most of those were relaxed by a learned potential and then loosely by DFT, which in a few left the potential's cell as it was.", "The states at the Fermi level are averaged over about 0.1 eV.", "A label such as Sn1 counts that element's sites, in the structure's order.", "The formation energy is relative to fcc Ca, tetragonal In and grey Sn.", "Our list of phases has no other structure of this formula, so none was compared.", "r²SCAN puts grey tin, the reference for Sn, about 0.1 eV per atom too far below white tin, the metal (against the real difference in Mehl et al., arXiv:2010.07168). So a metal's formation energy can be about 0.1 eV too high for each Sn atom, as our fit to measured intermetallics also finds, with a wide scatter. That changes its energy above the hull only where elemental Sn is a competing phase."], "values": {"formation_energy_eV_per_atom": -0.477, "energy_above_hull_meV_per_atom": 82, "cohesive_energy_eV_per_atom": 3.2, "band_gap_eV": 0.0, "states_at_fermi_level_per_eV_per_atom": 0.44, "unenhanced_sommerfeld_coefficient_mJ_per_K2_per_mol_of_atoms": 1.03, "density_g_per_cm3": 5.66, "volume_Å3_per_atom": 26.94, "magnetic_order": "none", "formation_energy_with_spin_orbit_eV_per_atom": -0.478, "band_gap_with_spin_orbit_eV": 0.0, "states_at_fermi_level_with_spin_orbit_per_eV_per_atom": 0.44, "dimensions_of_bonding": 3, "is_polar": false, "nearest_neighbours_Å": {"Sn–Sn": 3.21, "Ca–Sn": 3.26, "Ca–In": 3.27}, "neighbours": {"Ca": "8 Sn (2 at 3.26, 4 at 3.33 and 2 at 3.42 Å), 2 In at 3.27 Å and 2 Ca at 3.66 Å", "In": "4 Ca at 3.27 Å and 8 Sn (4 at 3.32 and 4 at 3.48 Å) [cuboctahedron]", "Sn1": "4 Ca at 3.26 Å, 4 In at 3.32 Å and 4 Sn at 3.49 Å [cuboctahedron]", "Sn2": "4 Sn (2 at 3.21 and 2 at 3.49 Å), 6 Ca (4 at 3.33 and 2 at 3.42 Å) and 2 In at 3.48 Å"}, "lowest_mixture_of_other_formulas": [{"formula": "CaSn2", "space_group": "R-3m", "share_of_atoms": 0.75, "formation_energy_eV_per_atom": -0.548, "structure_is_by_analogy": true}, {"formula": "CaIn2", "space_group": "P6_3/mmc", "share_of_atoms": 0.25, "formation_energy_eV_per_atom": -0.594, "structure_is_from": "the Materials Project"}], "energy_above_that_mixture_meV_per_atom": 82}, "structure": {"cell": {"a": 4.702, "b": 14.692, "c": 4.68}, "sites": [["Ca", "4i", 0, 0.3455, 0], ["In", "2a", 0, 0, 0], ["Sn", "2c", 0.5, 0, 0.5], ["Sn", "4j", 0, 0.1757, 0.5]], "relaxed_in": "r²SCAN", "before_relaxation": {"source": "a calculated one, made by putting other elements into a structure from the Materials Project or the Crystallography Open Database and relaxing it with the learned potential PET-OMat", "space_group": "Cmmm", "cell": {"a": 4.732, "b": 14.646, "c": 4.769}, "sites": [["Ca", "4i", 0, 0.3448, 0], ["In", "2a", 0, 0, 0], ["Sn", "2c", 0.5, 0, 0.5], ["Sn", "4j", 0, 0.1724, 0.5]]}}, "notes_on_the_results": {"notes": ["No moments survive from a start with parallel spins."]}, "run_times": {"relaxation_and_ground_state": ["The learned potential PET-MAD, first guess at the structure, which DFT may not use (6 atoms): 14 s on 4 vCPUs (AMD EPYC).", "r²SCAN single point, 4 runs (6 atoms): from 9 s (224 k-points, light settings) to 18 s (576 k-points) on 4 vCPUs (AMD EPYC), summing to 53 s.", "r²SCAN relaxation (6 atoms, 240 k-points, 4 steps): 17 s on 4 vCPUs (AMD EPYC).", "r²SCAN relaxation (6 atoms, 576 k-points, 4 steps): 10 s on 16 vCPUs (AMD EPYC).", "r²SCAN single point with band energies (6 atoms, 270 k-points, bands at 245 k-points): 8 s on 16 vCPUs (AMD EPYC).", "r²SCAN single point with density of states (6 atoms, 144 k-points, 1,152-point k-mesh for the density of states): 18 s on 4 vCPUs (AMD EPYC).", "r²SCAN+SOC single point with density of states (6 atoms, 144 k-points, 1,152-point k-mesh for the density of states): 31 s on 16 vCPUs (AMD EPYC).", "Together these used 20 vCPU-minutes."]}}